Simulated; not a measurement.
{"formula": "K2Fe(PO4)2", "space_group": "P-3", "property": "magnetic ground state among collinear orders", "method": {"name": "r²SCAN+U (U = 2.5 eV on Fe)", "program": "dft", "known_error": "On oxides and halides with a U in our tests, it told rightly whether a magnet has a net moment or is an antiferromagnet in 158 of 184, missed measured ordered moments by 0.3 μB on average, and gave an order to 10 of 11 that really have none. Its competing phases and elements may have used any of our builds. Put on one zero, their energies agreed within 0.13 meV per atom in nine of ten, but about one magnetic run in fifty ended in another state."}, "notes": ["The moments are spins alone, and a site's is that within a sphere whose radius is about 0.4 of its atom's shortest bond.", "A label such as O1 counts that element's sites, in the structure's order.", "In our tests on oxides, the gap in r²SCAN with a U missed measured ones by 0.5 eV on average, and was about as often too wide as too narrow."], "caution": "Some of these results are doubtful; see the notes after them.", "structure": {"cell": {"a": 5.022, "c": 8.898}, "sites": [["K", "2d", "1/3", "2/3", 0.3467], ["Fe", "1a", 0, 0, 0], ["P", "2d", "1/3", "2/3", 0.8189], ["O", "2d", "1/3", "2/3", 0.6467], ["O", "6g", 0.0734, 0.3498, 0.8702]], "relaxed_in": "r²SCAN+U (U = 2.5 eV on Fe)", "starting_structure": "a calculated one, made by putting other elements into a structure from the Materials Project or the Crystallography Open Database and relaxing it with the learned potential PET-OMat"}, "values": {"magnetic_order": "antiferromagnetic", "kind_of_order_is_decided_in_this_method": false, "net_moment_μB_per_formula_unit": 0.0, "site_moments_μB": {"Fe": [3.9, -3.9], "O1": [0.1, -0.1], "O2": [0.09, -0.09, 0.05, -0.05, 0.02, -0.02]}, "list_of_orders": [{"order": "parallel spins", "energy_meV_per_magnetic_atom": 0}, {"order": "spins opposed in none of the Fe–Fe pairs at 5.06 Å and all at 8.86 Å", "energy_meV_per_magnetic_atom": 1.3}, {"order": "spins opposed in 1/3 of the Fe–Fe pairs at 5.06 Å and none at 8.86 Å", "energy_meV_per_magnetic_atom": 13.2}, {"order": "the ground state's order (spins opposed in 2/3 of the Fe–Fe pairs at 5.06 Å and all at 8.86 Å)", "energy_meV_per_magnetic_atom": 30}]}, "ground_state": {"method": "r²SCAN+U", "program": "dft", "energy_above_hull_meV_per_atom": 82}, "notes_on_the_results": {"notes": ["The lowest orders lie so close that the rougher and the final runs rank them differently, so the kind of order isn't decided.", "By their coarse meshes of k-points, the list's energies can be several meV off.", "Spins are opposed in 2/3 of the Fe–Fe pairs at 5.02 Å. The spins form alternating (011) layers, 3.9 Å apart.", "This is the lowest state found from eight collinear starts. The list's distances and energies, per Fe, are from rougher runs with fewer k-points, on the structure relaxed from parallel spins. With the two compared states relaxed and with the full k-points, this state lies 1.2 meV per Fe below parallel spins. The list leaves out further states, from +31 up.", "In its magnetic order, a distortion strains the crystal by up to 0.9% and shifts atoms by up to 0.07 Å, which is averaged out in the structure that is given. Before that averaging, Fe has 6 O (2 at 1.95, 2 at 1.96 and 2 at 2.02 Å).", "The electrons with a U may settle in several states, and this is the lowest that a search found in this cell."]}}